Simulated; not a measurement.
{"formula": "ZnIn2TeS3", "space_group": "P2/m", "property": "one free layer's structure and bands, and the energy to peel it off the crystal", "method": {"name": "r²SCAN+rVV10, with HSE06 for the gap that is marked so", "program": "dft", "known_error": "In our tests its exfoliation energies lay within the wide scatter of measurements for three crystals and 35% under the one measurement for a fourth, the gaps of 11 monolayers were on average a fifth narrower than tunnelling spectra give on a substrate (which itself narrows them), and the ionisation energies of three dichalcogenides were within 0.15 eV of the usual values on a substrate, so that with the narrow gaps their affinities came out 0.4 to 0.6 eV too large, while wide-gap BN's ionisation energy was 1.5 eV too small. Those tests were all without HSE06."}, "notes": ["The layer's other figures leave out spin–orbit coupling.", "The shortest contact between the crystal's layers is Te–S.", "The layer was relaxed with about 14 Å of vacuum between its images, keeping its symmetry, and wasn't tested for distortions or unstable vibrations. Its cell is converged to about 0.3% by its stress, with any steps made between relaxations in fixed cells.", "The space group and the ground state are the bulk crystal's, as are the sizes of the errors in the later notes, though their warnings about the method hold for the layer too.", "The remaining notes are on the crystal's structure and ground state.", "The gap in r²SCAN+rVV10 is typically 20 to 30% too narrow, by our tests.", "With spin–orbit coupling a gap in r²SCAN+rVV10 is usually too narrow, so it needn't be nearer the real one than the gap without."], "caution": "Some of these results are doubtful; see the notes after them.", "values": {"exfoliation_energy_meV_per_Å2": 17.0, "exfoliation_energy_meV_per_atom": 33, "layer_band_gap_eV": 1.39, "layer_gap_is_direct": true, "layer_valence_top_at": "Γ", "layer_conduction_bottom_at": "Γ", "layer_band_gap_hse06_eV": 1.8, "layer_band_gap_with_spin_orbit_eV": 1.31, "layer_ionisation_energy_eV": 5.87, "layer_electron_affinity_eV": 4.49, "layer_magnetic_order": "none", "layer_thickness_between_outermost_nuclei_Å": 10.24, "layer_strain_when_freed_percent": {"least": -0.2, "greatest": 0.1}, "layer_spacing_in_the_crystal_Å": 12.94, "shortest_contact_between_layers_Å": 3.95}, "structure": {"free_layer": {"layer_group_in_its_standard_setting": "p2/m11", "cell": {"a": 4.005, "b": 6.855, "gamma": 90.0}, "columns": ["element", "x", "y", "height_Å"], "atoms": [["Zn", 0.0, 0.3422, -3.685], ["Zn", 0.0, 0.6578, 3.685], ["In", 0.5, 0.8171, -3.881], ["In", 0.0, 0.0, 0.0], ["In", 0.5, 0.5, 0.0], ["In", 0.5, 0.1829, 3.881], ["Te", 0.0, 0.0182, -5.118], ["Te", 0.0, 0.9818, 5.118], ["S", 0.5, 0.4747, -4.455], ["S", 0.5, 0.8356, -1.352], ["S", 0.0, 0.3308, -1.322], ["S", 0.0, 0.6693, 1.322], ["S", 0.5, 0.1644, 1.352], ["S", 0.5, 0.5253, 4.455]], "relaxed_in": "r²SCAN+rVV10"}, "bulk_crystal": {"cell": {"a": 6.845, "b": 4.012, "c": 13.492, "beta": 106.49}, "sites": [["Zn", "2m", 0.1824, 0, 0.7156], ["In", "1a", 0, 0, 0], ["In", "1e", 0.5, 0.5, 0], ["In", "2n", 0.3492, 0.5, 0.3003], ["Te", "2m", 0.2031, 0, 0.3965], ["S", "2m", 0.2736, 0, 0.898], ["S", "2n", 0.2227, 0.5, 0.1046], ["S", "2n", 0.2825, 0.5, 0.6571]], "relaxed_in": "r²SCAN+rVV10", "starting_structure": "a calculated one, made by putting other elements into a structure from the Materials Project or the Crystallography Open Database and relaxing it with the learned potential PET-OMat"}}, "ground_state": {"method": "r²SCAN+rVV10", "program": "dft", "energy_above_hull_meV_per_atom": 44, "magnetic_order": "none"}, "notes_on_the_results": {"notes": ["Where the edges lie is less sure than the gap, since other valleys may come close.", "In HSE06, by the DFT code, at the same positions and without spin–orbit coupling, the layer's gap is 1.80 eV, direct or nearly so. The crystal's gap in HSE06 is 1.65 eV.", "In the DFT code's r²SCAN+rVV10, the layer's gap is 1.31 eV with spin–orbit coupling and 1.39 eV without.", "The remaining notes are on the crystal's structure and ground state.", "The crystal's relaxation moved far from the starting structure."]}, "run_times": {"this_property": ["r²SCAN+rVV10 single point, 7 runs (14 atoms): from 11 s (15 k-points, cell with vacuum) to 25 s (72 k-points) on 4 vCPUs (AMD EPYC), summing to 2.3 min.", "r²SCAN+rVV10 single point, 3 runs (14 atoms, 72 k-points): 8 to 9 s each on 16 vCPUs (AMD EPYC), summing to 26 s.", "r²SCAN+rVV10 relaxation in a fixed cell, 4 runs (14 atoms, 24 k-points, cell with vacuum): from 12 s (4 steps) to 14 s (5 steps) on 16 vCPUs (AMD EPYC), summing to 53 s.", "r²SCAN+rVV10 single point with band energies, 4 runs (14 atoms, cell with vacuum): from 10 s (18 k-points, bands at 20 k-points) to 17 s (18 k-points, bands at 51 k-points) on 16 vCPUs (AMD EPYC), summing to 56 s.", "HSE06 single point with band energies (14 atoms, 24 k-points, bands at 2 k-points, cell with vacuum): 39 s on 32 vCPUs (AMD EPYC).", "HSE06 single point with band energies (14 atoms, 40 k-points, bands at 2 k-points): 26 s on 16 vCPUs (AMD EPYC).", "r²SCAN+rVV10+SOC single point with band energies (14 atoms, 15 k-points, bands at 12 k-points, cell with vacuum): 18 s on 16 vCPUs (AMD EPYC).", "Together these used 78 vCPU-minutes."]}}